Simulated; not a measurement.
{"formula": "Y2O3", "space_group": "P2_1/m", "property": "effective masses", "method": {"name": "r²SCAN without spin–orbit coupling or phonons, as the bare bands' conductivity masses, averaged over each edge's carriers at 300 K", "program": "The DFT code and BoltzTraP2 26.3.1", "known_error": "We have no test on bands as narrow as its holes', whose masses depend strongly on the functional, and whose real carriers often hop as small polarons, while in our tests the electrons' masses of 12 semiconductors were 8% off HSE06's."}, "notes": ["A carrier's mass is the harmonic mean over directions.", "The distance to the next band is the least at one k-point, among the states within 0.1 eV of the edge.", "A density-of-states mass gives the effective density of states at 300 K, and can lie under the conductivity mass where a band isn't parabolic.", "The remaining notes are on the crystal's structure and ground state.", "The gap in r²SCAN is typically 20 to 30% too narrow, by our tests."], "caution": "The crystal's structure or ground state is in some doubt; see the notes after the results.", "values": {"electron_mass_mₑ": 1.5, "electron_masses_by_direction_mₑ": {"along b": 0.98, "at 3° from a": 1.1, "at 3° from the normal to the ab plane": 7.5}, "electron_density_of_states_mass_mₑ": 1.5, "effective_density_of_conduction_states_at_300_K_per_cm3": 4.5e+19, "conduction_bottom_at": "Γ", "distance_to_the_next_conduction_band_eV": 0.1, "hole_mass_mₑ": 4.9, "hole_masses_by_direction_mₑ": {"at 3° from a": 3.0, "along b": 3.9, "at 3° from the normal to the ab plane": 46}, "hole_density_of_states_mass_mₑ": 3.8, "effective_density_of_valence_states_at_300_K_per_cm3": 1.9e+20, "valence_top_at": "Γ", "distance_to_the_next_valence_band_eV": 0.24}, "structure": {"cell": {"a": 8.542, "b": 3.472, "c": 14.324, "beta": 98.76}, "sites": [["Y", "2e", 0.0051, 0.25, 0.1075], ["Y", "2e", 0.3169, 0.25, 0.492], ["Y", "2e", 0.3191, 0.25, 0.7845], ["Y", "2e", 0.3681, 0.25, 0.0634], ["Y", "2e", 0.6796, 0.25, 0.7192], ["Y", "2e", 0.9554, 0.25, 0.384], ["O", "2e", 0.1264, 0.25, 0.9644], ["O", "2e", 0.1805, 0.25, 0.3147], ["O", "2e", 0.2174, 0.25, 0.6306], ["O", "2e", 0.4678, 0.25, 0.9265], ["O", "2e", 0.4861, 0.25, 0.2286], ["O", "2e", 0.5627, 0.25, 0.571], ["O", "2e", 0.7981, 0.25, 0.8712], ["O", "2e", 0.8454, 0.25, 0.2166], ["O", "2e", 0.8796, 0.25, 0.5315]], "relaxed_in": "r²SCAN", "starting_structure": "a calculated one from the Alexandria database"}, "ground_state": {"method": "r²SCAN", "program": "dft", "energy_above_hull_meV_per_atom": 41, "magnetic_order": "none"}, "notes_on_the_results": {"notes": ["The remaining notes are on the crystal's structure and ground state.", "The crystal lies 41 meV per atom above another structure of this formula, a measured one (COD 1513300) in space group Ia-3."]}, "run_times": {"this_property": ["r²SCAN single point with band energies, 5 runs (30 atoms, 24 k-points): from 11 s (bands at 39 k-points) to 41 s (bands at 320 k-points) on 16 vCPUs (AMD EPYC), summing to 2.3 min.", "BoltzTraP2, band interpolation and Boltzmann transport (30 atoms, 6 bands, 236 irreducible k-points): 3 s on 4 vCPUs (AMD EPYC).", "Together these used 37 vCPU-minutes."]}}